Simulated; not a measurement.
{"formula": "Ca3Pb(CO3)4", "space_group": "R32", "property": "effective masses", "method": {"name": "r²SCAN without spin–orbit coupling or phonons, as the bare bands' conductivity masses, averaged over each edge's carriers at 300 K", "program": "The DFT code and BoltzTraP2 26.3.1"}, "notes": ["A carrier's mass is the harmonic mean over directions.", "The distance to the next band is the least at one k-point, among the states within 0.1 eV of the edge.", "Spin–orbit coupling on its heavy atoms can change the masses markedly.", "Coordinates of k are in the reciprocal axes of the conventional cell.", "The remaining notes are on the crystal's structure and ground state.", "The gap in r²SCAN is typically 20 to 30% too narrow, by our tests.", "With spin–orbit coupling a gap in r²SCAN is usually too narrow, so it needn't be nearer the real one than the gap without."], "caution": "Some of these results are doubtful; see the notes after them.", "structure": {"cell": {"a": 10.192, "c": 8.735}, "sites": [["Ca", "9d", 0.5339, 0, 0], ["Pb", "3a", 0, 0, 0], ["C", "3b", 0, 0, 0.5], ["C", "9e", 0.4658, 0, 0.5], ["O", "9e", 0.5919, 0, 0.5], ["O", "9e", 0.8738, 0, 0.5], ["O", "18f", 0.0067, 0.2074, 0.824]], "relaxed_in": "r²SCAN", "starting_structure": "a calculated one from the Alexandria database"}, "values": {"electron_mass_mₑ": 6.5, "electron_masses_by_direction_mₑ": {"in the ab plane": 7.1, "along c": 5.6}, "electron_density_of_states_mass_mₑ": 12, "effective_density_of_conduction_states_at_300_K_per_cm3": 1e+21, "conduction_bottom_at": "zone-boundary point k = (0.5, 0.5, 0)", "distance_to_the_next_conduction_band_eV": 0.0, "hole_mass_mₑ": 5.4, "hole_masses_by_direction_mₑ": {"in the ab plane": 4.6, "along c": 8.4}, "hole_density_of_states_mass_mₑ": 4.9, "effective_density_of_valence_states_at_300_K_per_cm3": 2.8e+20, "valence_top_at": "zone-boundary point k = (0, 1, 0.5)", "distance_to_the_next_valence_band_eV": 0.2}, "ground_state": {"method": "r²SCAN", "program": "dft", "energy_above_hull_meV_per_atom": 12, "magnetic_order": "none"}, "notes_on_the_results": {"on_the_method": {"known_error": "We have no test on bands as narrow as its electrons' and holes', whose masses depend strongly on the functional, and whose real carriers often hop as small polarons."}}, "run_times": {"this_property": ["r²SCAN single point with band energies, 2 runs (20 atoms, 54 k-points): 16 s (bands at 34 k-points) and 16 s (bands at 35 k-points) on 4 vCPUs (AMD EPYC).", "r²SCAN single point with band energies, 3 runs (20 atoms, 54 k-points): from 24 s (bands at 177 k-points) to 35 s (bands at 320 k-points) on 16 vCPUs (Intel Xeon), summing to 92 s.", "BoltzTraP2, band interpolation and Boltzmann transport (20 atoms, 7 bands, 210 irreducible k-points): 6 s on 4 vCPUs (AMD EPYC).", "Together these used 27 vCPU-minutes."]}}